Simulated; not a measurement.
{"formula": "Cu2HgSnTe4", "space_group": "I-42m", "property": "dilute substitutional solute", "of": {"solute": "Ge"}, "method": {"name": "r²SCAN+rVV10 supercell, relaxed in a fixed cell and corrected for its strain", "program": "dft", "known_error": "In pure non-magnetic metals, plain r²SCAN missed 22 measured heats of solution by 0.13 eV on average and up to 0.5, 32 changes of volume by 0.6 Å³ and up to 3.8, with transition metals' the worst, and 18 bindings with a vacancy by 0.07 eV and up to 0.2, and all three heats at saturation were 0.3 to 0.7 eV too high; no compound was checked."}, "notes": ["One atom of Ge took the place of one of Sn or Hg or Te or Cu in a supercell of 48 atoms that repeats every 11.6 Å, and the atoms were relaxed in the fixed cell. Each of four unlike sites was calculated.", "The values leave out spin–orbit coupling.", "The remaining notes are on the crystal's structure and ground state.", "r²SCAN+rVV10 puts Cu's and Ag's filled d levels too high, so such a compound's gap is typically 0.6 to 1.1 eV too narrow, and can close."], "caution": "Some of these results are doubtful; see the notes after them.", "values": {"replaces": "Sn", "heat_of_solution_from_its_element_eV": -0.11, "chemical_potential_of_the_replaced_atom_for_that_heat_from_its_element_eV": -0.5, "heat_of_solution_at_saturation_eV": 0.09, "change_of_volume_Å3_per_solute_atom": -12.5}, "structure": {"cell": {"a": 6.22, "c": 12.295}, "sites": [["Cu", "4d", 0, 0.5, 0.25], ["Hg", "2a", 0, 0, 0], ["Sn", "2b", 0, 0, 0.5], ["Te", "8i", 0.2476, 0.2476, 0.3574]], "relaxed_in": "r²SCAN+rVV10", "starting_structure": "a calculated one from the Materials Project"}, "ground_state": {"method": "r²SCAN+rVV10", "program": "dft", "energy_above_hull_meV_per_atom": 2, "magnetic_order": "none"}, "notes_on_the_results": {"notes": ["Its heat of solution on Sn is −0.11 eV, counted from Ge (space group Fd-3m), so dissolving it gives off heat. That is for the growth of the host that favours the solute most, with a chemical potential, counted from the element at 0 K, of −0.50 eV for Sn, in equilibrium with solid SnTe from the Materials Project and solid Sn₄Te₅ (structure by analogy). The heat would be 0.83 eV on Hg, 1.23 eV on Te and 1.57 eV on Cu, in the growth that favours each. So those differences needn't be site preferences. The Ge prefers the site of Sn to that of Hg by 0.94 eV where the host is grown poorest in Sn or Hg or Te or Cu. At saturation the heat on Sn is 0.09 eV, with chemical potentials, counted from the elements at 0 K, of −0.21 eV for Ge and −0.50 eV for Sn, in equilibrium with solid SnTe from the Materials Project, solid Cu₅Sn₂Te₇ from the Materials Project and solid Cu₃GeTe₄ (structure by analogy). That heat depends on how stable solid Cu₃GeTe₄ really is, for which only a predicted structure was used. The higher the heat at saturation, the less dissolves.", "With the Ge on Sn, relaxing moves the nearest atoms: 4 Te by 0.14 Å inwards. The Ge stays on the site, and as nearest neighbours has 4 Te at 2.66 Å. By the cell's stress and the host's bulk modulus, each atom of Ge would shrink the crystal by 12.5 Å³, or 42% of a mean atom's volume. For the fixed cell's strain, 0.01 eV has been taken off its energy there. This state has no moments, and no run started with one on the solute.", "On Hg the Ge would change the volume by +3.5 Å³, and has 4 Te at 2.86 Å. On Te it would change the volume by −13.4 Å³, and has 2 Cu at 2.39 Å, 1 Hg at 2.54 Å and 1 Sn at 2.68 Å. On Cu it would change the volume by +27.7 Å³, and has 4 Te at 2.82 to 2.92 Å.", "No site between the atoms was calculated. Each cell was relaxed again after the Ge had been pushed 0.3 Å off its place, so that no symmetry could hold it. That gained no more than 0.02 eV. A lower form may still have been missed. Zero-point motion and the entropy of vibrations are left out.", "Only the neutral solute was calculated. The host's bands only touch or overlap slightly, so the real crystal may have a gap, and a charged solute may then cost less."]}, "run_times": {"this_property": ["Choice of a supercell: 3 s on 16 vCPUs (Intel Xeon).", "r²SCAN+rVV10 single point (8 atoms, 720 k-points): 59 s on 16 vCPUs (AMD EPYC).", "r²SCAN+rVV10 single point, 10 runs: from 47 s (8 atoms, 720 k-points) to 4.9 min (48 atoms, 120 k-points) on 16 vCPUs (AMD EPYC), summing to 26 min.", "r²SCAN+rVV10 relaxation in a fixed cell, 12 runs (48 atoms, 12 k-points): from 51 s (4 steps) to 1.9 min (9 steps) on 16 vCPUs, summing to 14 min.", "Together these used 11 vCPU-hours.", "Its runs, timed or not, include those on the perfect crystal, but not any shared ones behind its elements' energies and its competing phases."]}}